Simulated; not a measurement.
{"formula": "CrHfN", "space_group": "P4/nmm", "property": "Bader charges", "method": {"name": "r²SCAN, with Bader's analysis of the density", "program": "our DFT code", "known_error": "In our tests on over 100 crystals, our DFT code's and VASP's mean charges of an element differed by 0.01 e in the median, and by about 0.3 e at most, in perchlorates, where our DFT code's match a calculation with all the electrons."}, "notes": ["A Bader charge is not an oxidation state: in a salt it's usually smaller, and in an alloy it also counts how the atoms share the space.", "Our own script averages the atoms' charges, and gives any maximum of the density on a bond between two like atoms of a non-metal or metalloid to those atoms.", "Electrons between the atoms, as in an electride, count as an atom's unless the density has a maximum there.", "The values leave out spin–orbit coupling.", "The remaining notes are on the crystal's structure and ground state.", "r²SCAN can give a metal moments that are too large, or that the real one lacks, and can choose the wrong order.", "r²SCAN puts the magnetic metals Cr, Fe and Co too low in energy beside many of their compounds, so this crystal's energy above the hull may be too high."], "structure": {"origin_choice": 2, "cell": {"a": 3.132, "c": 7.457}, "sites": [["Cr", "2c", 0.25, 0.25, 0.0814], ["Hf", "2c", 0.25, 0.25, 0.6646], ["N", "2c", 0.25, 0.25, 0.3613]], "relaxed_in": "r²SCAN", "starting_structure": "a calculated one from the Alexandria database"}, "values": {"mean_charges_e": {"Cr": -0.05, "Hf": 1.96, "N": -1.91}, "mean_basin_volumes_Å3": {"Cr": 14.0, "Hf": 11.4, "N": 11.2}}, "ground_state": {"method": "r²SCAN", "program": "our DFT code", "energy_above_hull_meV_per_atom": 68, "magnetic_order": "antiferromagnetic"}, "run_times": {"this_property": ["Our DFT code, r²SCAN single point with Bader charges (12 atoms, 648 k-points, spin-polarised): 47 s on 16 vCPUs (AMD EPYC)."]}}